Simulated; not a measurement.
{"formula": "LaEr3S6", "space_group": "P2_1/m", "property": "electronic permittivity and Born charges", "method": {"name": "HSE06 perturbation theory, with the ions held, on the structure from r²SCAN", "program": "our DFT code", "known_error": "In our tests of HSE06 on 19 crystals without moments, the electronic permittivity was typically 2% from the measured one, and at worst 35% too low, but no tested crystal had 4f in the core."}, "notes": ["The indices and the reflectance, at normal incidence, hold well below the gap and above the vibrations, and the polarisability is by Clausius and Mossotti's relation. A single permittivity is a mean over directions, and the single index and the reflectance follow from the mean electronic permittivity. The principal indices are listed lowest first, and the birefringence is their spread.", "Tensors have x along a and y in the plane of a and b, and a Born tensor is that of the atom at its site's listed position, with a row for each direction of the field. An element's sites are numbered in the structure's order.", "The structure's stability wasn't tested in HSE06.", "The remaining notes are on the crystal's structure and ground state.", "Er is calculated as trivalent, with its 4f electrons held in the core, so their moment and levels are left out. Its PAW file is pslibrary's, regenerated with an added f projector that was set by agreement with VASP.", "The gap in r²SCAN is typically 20 to 30% too narrow, by our tests."], "caution": "Some of these results are doubtful; see the notes after them.", "values": {"electronic_permittivity": 5.97, "refractive_index": 2.44, "principal_refractive_indices": [2.421, 2.451, 2.457], "birefringence": 0.036, "reflectance_below_the_gap": 0.176, "electronic_polarisability_Å3_per_formula_unit": 35.0, "electronic_permittivity_tensor": [[5.88, 0, -0.06], [0, 6.01, 0], [-0.06, 0, 6.01]], "born_charges_e": [{"site": "La", "mean": 3.99, "tensor": [[3.95, 0, -0.18], [0, 4.03, 0], [-0.34, 0, 3.99]]}, {"site": "Er1", "mean": 3.83, "tensor": [[3.79, 0, -0.25], [0, 4.26, 0], [-0.09, 0, 3.44]]}, {"site": "Er2", "mean": 3.89, "tensor": [[3.05, 0, 0.28], [0, 4.14, 0], [0.09, 0, 4.47]]}, {"site": "Er3", "mean": 3.72, "tensor": [[3.86, 0, 0.08], [0, 3.61, 0], [0.32, 0, 3.7]]}, {"site": "S1", "mean": -2.57, "tensor": [[-2.4, 0, -0.31], [0, -2.95, 0], [-0.32, 0, -2.38]]}, {"site": "S2", "mean": -2.64, "tensor": [[-3.12, 0, -0.01], [0, -2.36, 0], [0.02, 0, -2.45]]}, {"site": "S3", "mean": -2.45, "tensor": [[-2.55, 0, 0.42], [0, -2.28, 0], [0.25, 0, -2.53]]}, {"site": "S4", "mean": -2.62, "tensor": [[-2.76, 0, -0.41], [0, -3.01, 0], [-0.22, 0, -2.09]]}, {"site": "S5", "mean": -2.54, "tensor": [[-1.87, 0, 0.18], [0, -2.54, 0], [0.23, 0, -3.19]]}, {"site": "S6", "mean": -2.6, "tensor": [[-1.95, 0, 0.2], [0, -2.9, 0], [0.05, 0, -2.96]]}]}, "structure": {"cell": {"a": 11.032, "b": 3.982, "c": 11.298, "beta": 108.88}, "sites": [["La", "2e", 0.0515, 0.25, 0.196], ["Er", "2e", 0.1613, 0.25, 0.5883], ["Er", "2e", 0.4457, 0.25, 0.3336], ["Er", "2e", 0.6786, 0.25, 0.001], ["S", "2e", 0.1219, 0.25, 0.9634], ["S", "2e", 0.3925, 0.25, 0.556], ["S", "2e", 0.4781, 0.25, 0.1111], ["S", "2e", 0.7287, 0.25, 0.7697], ["S", "2e", 0.8011, 0.25, 0.2514], ["S", "2e", 0.9179, 0.25, 0.5909]], "relaxed_in": "r²SCAN", "starting_structure": "a calculated one from the Materials Project"}, "ground_state": {"method": "r²SCAN", "program": "our DFT code", "energy_above_hull_meV_per_atom": 0, "magnetic_order_without_4f_moments": "none"}, "notes_on_the_results": {"notes": ["The field's k-mesh was a little too coarse. So HSE06's response is corrected by two thirds of the change that r²SCAN shows from that mesh to a converged one, since HSE06's electronic permittivity changed by about that share in our tests. Uncorrected, the mean electronic permittivity is 5.90.", "Where the gap without exact exchange is narrow or closed, as it is here, HSE06's electronic permittivity can be far off."]}, "run_times": {"this_property": ["Our DFT code, HSE06 single point (20 atoms, 18 k-points): 2.8 min on 16 vCPUs (AMD EPYC).", "Our DFT code, HSE06 DFPT permittivity and Born charges with their ground state (20 atoms, 18 k-points): 16 min on 32 vCPUs (AMD EPYC).", "Our DFT code, r²SCAN DFPT permittivity and Born charges with their ground state, 2 runs (20 atoms): 2.1 min (18 k-points) and 11 min (48 k-points, 336-point k-mesh for the field's response in a reduced basis) on 16 vCPUs.", "Together these used 13 vCPU-hours."]}}